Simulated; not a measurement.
{"formula": "TlBi2", "space_group": "P6/mmm", "property": "electric field gradients and quadrupole couplings", "method": {"name": "r²SCAN+rVV10", "program": "dft", "known_error": "In our tests on 74 crystals, 83 quadrupole couplings of various elements lay typically 10% from the measured ones, and within 25% four times in five, though small ones can be far off."}, "notes": ["The gradients are for atoms at rest. Vzz is the tensor's principal value of largest size. A coupling is the size of eQVzz/h, for the isotope's tabulated quadrupole moment Q (Stone, IAEA, INDC(NDS)-0833, 2021, and for Bi arXiv:2503.19488). The gradients are calculated with harder PAW data than usual, which can change the gradients at elements other than Bi by about a tenth.", "Spin–orbit coupling is left out, which can move the gradients at and beside Tl and Bi. In our tests it moved some heavy elements' by next to nothing, and Bi's in Bi₂Se₃ by over half."], "caution": "Some of these results are doubtful; see the notes after them.", "structure": {"cell": {"a": 5.666, "c": 3.369}, "sites": [["Tl", "1a", 0, 0, 0], ["Bi", "2d", "1/3", "2/3", 0.5]], "relaxed_in": "r²SCAN+rVV10", "starting_structure": "a calculated one from the Materials Project"}, "values": {"sites": {"Tl": {"Vzz_1e21_V_per_m2": null}, "Bi": {"Vzz_1e21_V_per_m2": -9.89, "asymmetry": 0.0, "Vzz_axis": "along c (towards a neighbouring Bi)", "isotope": "209Bi", "quadrupole_coupling_size_MHz": 101, "highest_NQR_line_MHz": 16.8}}}, "ground_state": {"method": "r²SCAN+rVV10", "program": "dft", "energy_above_hull_meV_per_atom": 18, "magnetic_order": "none"}, "notes_on_the_results": {"notes": ["In 10²¹ V/m², Vzz comes out as −4.45 (asymmetry 0.00) at Tl. That isn't given as a value, since it changes much with the k-points.", "At Bi, a coarser mesh of k-points changes the gradient by 21%.", "By Löwdin's projections, Bi's p orbital along the axis of Vzz holds 1.05 electrons, and the two across it 0.98 each on average. These counts move charge from anions to cations, so they compare only between sites with like neighbours, and to about 0.03 electron. In our tests an imbalance of under 0.2 electron followed the gradient poorly."]}, "run_times": {"this_property": ["r²SCAN+rVV10 single point with electric field gradients (3 atoms, 13,200 k-points, 800 eV cutoff): 22 s on 16 vCPUs (AMD EPYC).", "r²SCAN+rVV10 single point with electric field gradients (3 atoms, 5,400 k-points, 800 eV cutoff): 39 s on 4 vCPUs (AMD EPYC).", "r²SCAN+rVV10 single point (3 atoms, 2,880 k-points): 22 s on 4 vCPUs (AMD EPYC).", "Together these used 9.9 vCPU-minutes."]}}